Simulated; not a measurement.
{"formula": "Ba7In2Se6F8", "space_group": "C2/m", "property": "infrared spectrum", "method": {"name": "r²SCAN, from the harmonic vibrations at Γ and the Born charges", "program": "dft", "known_error": "In our tests of r²SCAN on 200 measured infrared and Raman lines of 41 crystals, half of the frequencies were within 1.6% and nine in ten within 7%, soft ones worst, but no intensity was compared with a measurement."}, "notes": ["By symmetry, the optical modes are 22Ag + 11Bg, seen in Raman spectra alone; and 11Au + 22Bu, seen in infrared spectra alone.", "Only a few kinds of bond are examined in naming a mode's motion, so it may also stretch others.", "The lines are at their harmonic, transverse frequencies. Stability away from Γ wasn't calculated. Intensities are areas, averaged over directions and for a mole of the formula as it's written. A relative one has the largest as 100, and is null where symmetry forbids the line. Brackets give the direction of the field that is absorbed. Only the main shares of the kinetic energy are given.", "The remaining notes are on the crystal's structure and ground state.", "The gap in r²SCAN is typically 20 to 30% too narrow, by our tests."], "caution": "Some of these results are doubtful; see the notes after them.", "values": {"infrared_active_lines": 33, "strongest_line_cm-1": 228, "its_intensity_km_per_mol": 748, "total_intensity_km_per_mol": 5520, "highest_polar_longitudinal_frequency_cm-1": 315, "lines": [{"frequency_cm-1": 38, "symmetry": "Bu (⊥ b)", "relative_intensity": 5, "raman_active": false, "kinetic_energy": "Ba 73%"}, {"frequency_cm-1": 41, "symmetry": "Ag", "relative_intensity": null, "raman_active": true, "kinetic_energy": "Ba 49%, Se 25%, In 20%"}, {"frequency_cm-1": 46, "symmetry": "Ag", "relative_intensity": null, "raman_active": true, "kinetic_energy": "Ba 60%, F 19%, Se 19%"}, {"frequency_cm-1": 48, "symmetry": "Bg", "relative_intensity": null, "raman_active": true, "kinetic_energy": "Ba 81%"}, {"frequency_cm-1": 51, "symmetry": "Au (∥ b)", "relative_intensity": 2, "raman_active": false, "kinetic_energy": "Ba 50%, In 26%, Se 19%"}, {"frequency_cm-1": 53, "symmetry": "Bg", "relative_intensity": null, "raman_active": true, "kinetic_energy": "Se 52%, In 35%"}, {"frequency_cm-1": 55, "symmetry": "Ag", "relative_intensity": null, "raman_active": true, "kinetic_energy": "Ba 43%, Se 29%, F 17%"}, {"frequency_cm-1": 56, "symmetry": "Au (∥ b)", "relative_intensity": 2, "raman_active": false, "kinetic_energy": "Se 51%, Ba 38%"}, {"frequency_cm-1": 56, "symmetry": "Bu (⊥ b)", "relative_intensity": 4, "raman_active": false, "kinetic_energy": "Ba 54%, Se 27%"}, {"frequency_cm-1": 62, "symmetry": "Bu (⊥ b)", "relative_intensity": 14, "raman_active": false, "kinetic_energy": "Ba 51%, Se 27%, F 21%"}, {"frequency_cm-1": 65, "symmetry": "Bg", "relative_intensity": null, "raman_active": true, "kinetic_energy": "Se 73%, Ba 23%"}, {"frequency_cm-1": 66, "symmetry": "Au (∥ b)", "relative_intensity": 1, "raman_active": false, "kinetic_energy": "Ba 66%, Se 17%"}, {"frequency_cm-1": 67, "symmetry": "Ag", "relative_intensity": null, "raman_active": true, "kinetic_energy": "Ba 58%, In 21%"}, {"frequency_cm-1": 67, "symmetry": "Bg", "relative_intensity": null, "raman_active": true, "kinetic_energy": "Ba 63%, In 16%, Se 16%"}, {"frequency_cm-1": 68, "symmetry": "Bu (⊥ b)", "relative_intensity": 34, "raman_active": false, "kinetic_energy": "Se 58%, Ba 34%"}, {"frequency_cm-1": 71, "symmetry": "Ag", "relative_intensity": null, "raman_active": true, "kinetic_energy": "Se 55%, Ba 34%"}, {"frequency_cm-1": 77, "symmetry": "Bu (⊥ b)", "relative_intensity": 4, "raman_active": false, "kinetic_energy": "Se 44%, In 24%, Ba 21%"}, {"frequency_cm-1": 78, "symmetry": "Bu (⊥ b)", "relative_intensity": 5, "raman_active": false, "kinetic_energy": "Ba 78%"}, {"frequency_cm-1": 79, "symmetry": "Au (∥ b)", "relative_intensity": 6, "raman_active": false, "kinetic_energy": "Ba 57%, Se 38%"}, {"frequency_cm-1": 80, "symmetry": "Bg", "relative_intensity": null, "raman_active": true, "kinetic_energy": "Se 47%, Ba 37%"}, {"frequency_cm-1": 84, "symmetry": "Ag", "relative_intensity": null, "raman_active": true, "kinetic_energy": "Se 48%, Ba 32%, In 16%"}, {"frequency_cm-1": 85, "symmetry": "Au (∥ b)", "relative_intensity": 24, "raman_active": false, "kinetic_energy": "Se 72%, Ba 22%"}, {"frequency_cm-1": 87, "symmetry": "Ag", "relative_intensity": null, "raman_active": true, "kinetic_energy": "Se 41%, Ba 39%, In 19%"}, {"frequency_cm-1": 89, "symmetry": "Bu (⊥ b)", "relative_intensity": 8, "raman_active": false, "kinetic_energy": "Ba 77%"}, {"frequency_cm-1": 92, "symmetry": "Au (∥ b)", "relative_intensity": 0, "raman_active": false, "kinetic_energy": "Ba 87%"}, {"frequency_cm-1": 94, "symmetry": "Ag", "relative_intensity": null, "raman_active": true, "kinetic_energy": "Ba 64%, Se 27%"}, {"frequency_cm-1": 95, "symmetry": "Bg", "relative_intensity": null, "raman_active": true, "kinetic_energy": "Ba 63%, Se 34%"}, {"frequency_cm-1": 96, "symmetry": "Bu (⊥ b)", "relative_intensity": 26, "raman_active": false, "kinetic_energy": "Se 52%, Ba 33%"}, {"frequency_cm-1": 100, "symmetry": "Ag", "relative_intensity": null, "raman_active": true, "kinetic_energy": "Ba 66%, Se 15%"}, {"frequency_cm-1": 104, "symmetry": "Bu (⊥ b)", "relative_intensity": 0, "raman_active": false, "kinetic_energy": "Se 45%, Ba 38%"}, {"frequency_cm-1": 109, "symmetry": "Ag", "relative_intensity": null, "raman_active": true, "kinetic_energy": "Se 51%, Ba 36%"}, {"frequency_cm-1": 119, "symmetry": "Ag", "relative_intensity": null, "raman_active": true, "kinetic_energy": "Se 59%, Ba 36%"}, {"frequency_cm-1": 121, "symmetry": "Bu (⊥ b)", "relative_intensity": 1, "raman_active": false, "kinetic_energy": "Ba 71%"}, {"frequency_cm-1": 130, "symmetry": "Bu (⊥ b)", "relative_intensity": 23, "raman_active": false, "kinetic_energy": "Ba 48%, Se 36%"}, {"frequency_cm-1": 143, "symmetry": "Ag", "relative_intensity": null, "raman_active": true, "kinetic_energy": "F 48%, Ba 41%"}, {"frequency_cm-1": 154, "symmetry": "Bu (⊥ b)", "relative_intensity": 30, "raman_active": false, "kinetic_energy": "F 77%, Ba 18%", "motion": "stretches Ba–F"}, {"frequency_cm-1": 158, "symmetry": "Au (∥ b)", "relative_intensity": 56, "raman_active": false, "kinetic_energy": "Se 67%, In 33%", "motion": "stretches In–Se"}, {"frequency_cm-1": 163, "symmetry": "Bu (⊥ b)", "relative_intensity": 13, "raman_active": false, "kinetic_energy": "F 41%, Ba 37%, Se 19%"}, {"frequency_cm-1": 163, "symmetry": "Ag", "relative_intensity": null, "raman_active": true, "kinetic_energy": "F 89%", "motion": "stretches Ba–F"}, {"frequency_cm-1": 168, "symmetry": "Bu (⊥ b)", "relative_intensity": 8, "raman_active": false, "kinetic_energy": "Se 57%, F 17%"}, {"frequency_cm-1": 170, "symmetry": "Bg", "relative_intensity": null, "raman_active": true, "kinetic_energy": "Se 74%, In 25%", "motion": "stretches In–Se"}, {"frequency_cm-1": 170, "symmetry": "Ag", "relative_intensity": null, "raman_active": true, "kinetic_energy": "Se 64%, F 19%"}, {"frequency_cm-1": 179, "symmetry": "Bu (⊥ b)", "relative_intensity": 0, "raman_active": false, "kinetic_energy": "F 85%", "motion": "stretches Ba–F"}, {"frequency_cm-1": 186, "symmetry": "Ag", "relative_intensity": null, "raman_active": true, "kinetic_energy": "F 80%, Se 16%", "motion": "stretches Ba–F"}, {"frequency_cm-1": 190, "symmetry": "Au (∥ b)", "relative_intensity": 60, "raman_active": false, "kinetic_energy": "F 91%", "motion": "stretches Ba–F"}, {"frequency_cm-1": 196, "symmetry": "Bu (⊥ b)", "relative_intensity": 53, "raman_active": false, "kinetic_energy": "F 86%", "motion": "stretches Ba–F"}, {"frequency_cm-1": 202, "symmetry": "Bu (⊥ b)", "relative_intensity": 99, "raman_active": false, "kinetic_energy": "F 69%", "motion": "stretches Ba–F"}, {"frequency_cm-1": 202, "symmetry": "Bg", "relative_intensity": null, "raman_active": true, "kinetic_energy": "F 98%", "motion": "stretches Ba–F"}, {"frequency_cm-1": 210, "symmetry": "Ag", "relative_intensity": null, "raman_active": true, "kinetic_energy": "F 66%, Se 20%", "motion": "stretches Ba–F"}, {"frequency_cm-1": 220, "symmetry": "Bu (⊥ b)", "relative_intensity": 51, "raman_active": false, "kinetic_energy": "Se 51%, In 28%, F 19%", "motion": "stretches In–Se"}, {"frequency_cm-1": 227, "symmetry": "Bg", "relative_intensity": null, "raman_active": true, "kinetic_energy": "F 90%", "motion": "stretches Ba–F"}, {"frequency_cm-1": 228, "symmetry": "Au (∥ b)", "relative_intensity": 100, "raman_active": false, "kinetic_energy": "F 90%", "motion": "stretches Ba–F"}, {"frequency_cm-1": 228, "symmetry": "Ag", "relative_intensity": null, "raman_active": true, "kinetic_energy": "F 47%, Se 33%, In 18%", "motion": "stretches In–Se and Ba–F"}, {"frequency_cm-1": 232, "symmetry": "Bu (⊥ b)", "relative_intensity": 5, "raman_active": false, "kinetic_energy": "Se 48%, In 37%", "motion": "stretches In–Se"}, {"frequency_cm-1": 238, "symmetry": "Ag", "relative_intensity": null, "raman_active": true, "kinetic_energy": "Se 49%, In 33%, F 18%", "motion": "stretches In–Se"}, {"frequency_cm-1": 240, "symmetry": "Ag", "relative_intensity": null, "raman_active": true, "kinetic_energy": "F 96%", "motion": "stretches Ba–F"}, {"frequency_cm-1": 251, "symmetry": "Bu (⊥ b)", "relative_intensity": 66, "raman_active": false, "kinetic_energy": "F 85%", "motion": "stretches Ba–F"}, {"frequency_cm-1": 264, "symmetry": "Ag", "relative_intensity": null, "raman_active": true, "kinetic_energy": "F 85%", "motion": "stretches Ba–F"}, {"frequency_cm-1": 265, "symmetry": "Bu (⊥ b)", "relative_intensity": 17, "raman_active": false, "kinetic_energy": "F 93%", "motion": "stretches Ba–F"}, {"frequency_cm-1": 272, "symmetry": "Ag", "relative_intensity": null, "raman_active": true, "kinetic_energy": "F 69%", "motion": "stretches Ba–F"}, {"frequency_cm-1": 275, "symmetry": "Bu (⊥ b)", "relative_intensity": 5, "raman_active": false, "kinetic_energy": "F 94%", "motion": "stretches Ba–F"}, {"frequency_cm-1": 282, "symmetry": "Au (∥ b)", "relative_intensity": 0, "raman_active": false, "kinetic_energy": "F 94%", "motion": "stretches Ba–F"}, {"frequency_cm-1": 285, "symmetry": "Bg", "relative_intensity": null, "raman_active": true, "kinetic_energy": "F 95%", "motion": "stretches Ba–F"}, {"frequency_cm-1": 306, "symmetry": "Bg", "relative_intensity": null, "raman_active": true, "kinetic_energy": "F 97%", "motion": "stretches Ba–F"}, {"frequency_cm-1": 307, "symmetry": "Au (∥ b)", "relative_intensity": 13, "raman_active": false, "kinetic_energy": "F 97%", "motion": "stretches Ba–F"}, {"frequency_cm-1": 311, "symmetry": "Ag", "relative_intensity": null, "raman_active": true, "kinetic_energy": "F 90%", "motion": "stretches Ba–F"}]}, "structure": {"cell": {"a": 24.162, "b": 4.412, "c": 10.941, "beta": 106.85}, "sites": [["Ba", "2a", 0, 0, 0], ["Ba", "4i", 0.1721, 0, 0.24], ["Ba", "4i", 0.3654, 0, 0.0988], ["Ba", "4i", 0.4578, 0, 0.6457], ["In", "4i", 0.1716, 0, 0.624], ["Se", "4i", 0.0674, 0, 0.6336], ["Se", "4i", 0.2383, 0, 0.8496], ["Se", "4i", 0.3113, 0, 0.4994], ["F", "4i", 0.064, 0, 0.2604], ["F", "4i", 0.113, 0, 0.9968], ["F", "4i", 0.3835, 0, 0.836], ["F", "4i", 0.4766, 0, 0.1203]], "relaxed_in": "r²SCAN", "starting_structure": "a measured one from the Crystallography Open Database"}, "ground_state": {"method": "r²SCAN", "program": "dft", "energy_above_hull_meV_per_atom": 0, "magnetic_order": "none"}, "notes_on_the_results": {"notes": ["The second strongest line, at 202 cm⁻¹, is 99% as strong as the strongest, so a small error could make them change places.", "The Born charges, as means over directions and each element's atoms, are 2.79 for Ba, 2.58 for In, −2.06 for Se and −1.54 for F. A line's dipole needn't follow from the mean Born charges, since their principal values run from 2.35 to 3.42 for Ba, from 2.06 to 3.19 for In and from −3.34 to −1.41 for Se."]}, "run_times": {"this_property": ["r²SCAN DFPT Γ-point phonons, permittivity and Born charges with their ground state (23 atoms, 36 k-points, further k-points of its own for the field's response): 4.9 min on 16 vCPUs (AMD EPYC)."]}}